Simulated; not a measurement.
{"formula": "La2MgSi2", "space_group": "P4/mbm", "property": "relaxed structure and formation energy", "method": {"name": "r²SCAN", "program": "dft", "known_error": "On alloys and other crystals with few anions or none in our tests, it missed measured formation enthalpies by 0.05 eV per atom and volumes by 1.5% on average. Its competing phases and elements may have used one too. Put on one zero, their energies agreed within 0.13 meV per atom in nine of ten, but about one magnetic run in fifty ended in another state."}, "notes": ["A learned potential took the relaxation's first steps, and DFT finished it. No distortion of lower symmetry was looked for, except any that an order of spins or orbitals brings, so the crystal may be unstable against one.", "The hull is built from a list of measured and predicted phases of these elements, in the same method. Most of those were relaxed by a learned potential and then loosely by DFT, which in a few left the potential's cell as it was.", "The states at the Fermi level are averaged over about 0.1 eV.", "The formation energy is relative to double hcp La, hcp Mg and diamond Si.", "Our list of phases has no other structure of this formula, so none was compared.", "The relaxed crystal is itself among the listed phases, one from the Materials Project."], "structure": {"cell": {"a": 7.533, "c": 4.499}, "sites": [["La", "4g", 0.1802, 0.6802, 0], ["Mg", "2b", 0, 0, 0.5], ["Si", "4h", 0.3874, 0.8874, 0.5]], "relaxed_in": "r²SCAN", "before_relaxation": {"source": "a calculated one from the Materials Project", "space_group": "P4/mbm", "cell": {"a": 7.535, "c": 4.49}, "sites": [["La", "4g", 0.1803, 0.6803, 0], ["Mg", "2b", 0, 0, 0.5], ["Si", "4h", 0.3874, 0.8874, 0.5]]}}, "values": {"formation_energy_eV_per_atom": -0.724, "energy_above_hull_meV_per_atom": 0, "cohesive_energy_eV_per_atom": 4.51, "band_gap_eV": 0.0, "states_at_fermi_level_per_eV_per_atom": 0.37, "unenhanced_sommerfeld_coefficient_mJ_per_K2_per_mol_of_atoms": 0.86, "density_g_per_cm3": 4.66, "volume_Å3_per_atom": 25.53, "magnetic_order": "none", "dimensions_of_bonding": 3, "is_polar": false, "nearest_neighbours_Å": {"Si–Si": 2.4, "Mg–Si": 3.04, "La–Si": 3.15}, "neighbours": {"La": "6 Si (2 at 3.15 and 4 at 3.19 Å), 4 Mg at 3.56 Å and 5 La (1 at 3.84 and 4 at 3.91 Å)", "Mg": "4 Si at 3.04 Å and 8 La at 3.56 Å", "Si": "1 Si at 2.40 Å, 2 Mg at 3.04 Å and 6 La (2 at 3.15 and 4 at 3.19 Å)"}, "lowest_mixture_of_other_formulas": [{"formula": "LaMgSi", "space_group": "I4/mmm", "share_of_atoms": 0.6, "formation_energy_eV_per_atom": -0.579, "structure_is_from": "Alexandria"}, {"formula": "LaSi", "space_group": "Cmcm", "share_of_atoms": 0.4, "formation_energy_eV_per_atom": -0.809, "structure_is_from": "the Materials Project"}], "energy_above_that_mixture_meV_per_atom": -53}, "notes_on_the_results": {"notes": ["No lower state came from starting with parallel spins."]}, "run_times": {"relaxation_and_ground_state": ["The learned potential PET-MAD, first guess at the structure, which DFT may not use (10 atoms): 13 s on 4 vCPUs (Intel Xeon).", "r²SCAN single point, 5 runs (10 atoms): from 5 s (128 k-points, light settings) to 27 s (350 k-points) on 4 vCPUs, summing to 75 s.", "r²SCAN relaxation (10 atoms, 160 k-points, 5 steps): 20 s on 4 vCPUs (Intel Xeon 6975P-C).", "r²SCAN single point with band energies (10 atoms, 180 k-points, bands at 108 k-points): 37 s on 4 vCPUs (Intel Xeon Platinum 8488C).", "Together these used 9.7 vCPU-minutes."]}}